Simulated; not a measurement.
{"formula": "LaPtCu4", "space_group": "F-43m", "property": "Bader charges", "method": {"name": "r²SCAN, with Bader's analysis of the density", "program": "our DFT code", "known_error": "In our tests on over 100 crystals, our DFT code's and VASP's mean charges of an element differed by 0.01 e in the median, and by about 0.3 e at most, in perchlorates, where our DFT code's match a calculation with all the electrons."}, "notes": ["A Bader charge is not an oxidation state: in a salt it's usually smaller, and in an alloy it also counts how the atoms share the space.", "Our own script averages the atoms' charges, and gives any maximum of the density on a bond between two like atoms of a non-metal or metalloid to those atoms.", "Electrons between the atoms, as in an electride, count as an atom's unless the density has a maximum there.", "The values leave out spin–orbit coupling."], "values": {"mean_charges_e": {"La": 1.43, "Pt": -0.98, "Cu": -0.11}, "mean_basin_volumes_Å3": {"La": 18.3, "Pt": 22.1, "Cu": 12.9}}, "structure": {"cell": {"a": 7.161}, "sites": [["La", "4a", 0, 0, 0], ["Pt", "4c", 0.25, 0.25, 0.25], ["Cu", "16e", 0.6233, 0.6233, 0.6233]], "relaxed_in": "r²SCAN", "starting_structure": "a calculated one from the Alexandria database"}, "ground_state": {"method": "r²SCAN", "program": "our DFT code", "energy_above_hull_meV_per_atom": 112, "magnetic_order": "none"}, "run_times": {"this_property": ["Our DFT code, r²SCAN single point with Bader charges (6 atoms, 1,024 k-points): 20 s on 4 vCPUs (Intel Xeon)."]}}